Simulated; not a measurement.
{"material": "amorphous SiO₂/largely crystalline HfO₂ with an oxide layer of 75% C and 25% Dy", "family": "dipole layers between amorphous silica and largely crystalline hafnia", "design": {"dopant": "Dy", "codopant": "C", "share": 75}, "added_cations_1e14_per_cm2": {"C": 5.44, "Dy": 1.81}, "method": "Learned potentials made this structure. NEP89 quenched the two films, and PET-MAD relaxed them, and then, with every mass set to 25 u, melted the middle of the stack at 5000 K, held it at 3200 K for 4.5 ps, cooled it to 1400 K in 9 ps and then to 100 K, and relaxed it. r²SCAN in our DFT code at 500 eV (PAW, Γ point, dipole correction) then relaxed it for up to 12 steps, towards 0.12 eV/Å. Atoms tagged 0 stayed where the potentials put them, and those tagged 2 moved as one body. The undoped stacks' and crystalline oxides' values were calculated beforehand in our DFT code, with the same PAW files. A threshold shift is the vacuum step of a blank, which is the same stack with a layer of HfO₂, less this stack's. The learned potential is poor for open 4f shells, so it melted Y in place of Dy, and only the DFT relaxation tells the two apart. There Dy is trivalent, with its 4f electrons held in the core, so their levels are left out of the gap. In trials with C alone, no chain of bonds joined the silica to the hafnia in 12 of 16 cells. The shift of such a cell is that of two separate faces with the oxide between them, and not of a bonded gate stack. About half of the carbon was free CO₂.", "check_against_measurements": "This method missed its check: for six elements, differences between mean shifts were 0.32 V off, where 0.25 was allowed and predicting no change gives 0.44. That supports a large change's direction, and not its size. The other quantities are unchecked. No measured shift was compared for C. Measured with Dy alone, in other stacks: about −0.25 V from a 1 nm cap, of which an unknown share reached the interface (Van Elshocht et al., Journal of Vacuum Science and Technology B 27, 209, 2009).", "limits": "There is no silicon channel, gate metal or fixed charge, and the layer was put at the interface by hand. The potentials have no explicit long-range electrostatics. PET-MAD's energies favour large dipoles more than r²SCAN's do, so it probably exaggerates differences between layers. The slab's free faces can set its gap. The melt's height is fixed by an assumed volume for each oxide, which the added thickness mostly repeats.", "note": "This is one small glass. Its step scatters from glass to glass by 0.6 to 1.2 V, depending on the layer, so only the mean of many is a prediction. A state's shares are as our DFT code divides it among the atoms, and another division would give other shares.", "caution": "Some of these results are doubtful; see the notes after them.", "zero_of_the_shifts": "The blank only adds HfO₂ to HfO₂, which should shift nothing, yet its vacuum step lies 0.26 ± 0.05 V from that of the stack with no layer, for an unknown cause. So the zero of these shifts is unsure by about that much, and those from the blank were mostly more negative than the measured ones.", "r2SCAN": {"vacuum_step_hafnia_less_silica_eV": 0.138, "slab_gap_eV": 4.11, "highest_filled_state_shares": {"O": 0.95, "Si": 0.0, "Hf": 0.05, "Dy": 0.0, "C": 0.0}, "lowest_empty_state_shares": {"O": 0.45, "Si": 0.04, "Hf": 0.25, "Dy": 0.02, "C": 0.24}, "threshold_shift_V": -1.992, "largest_force_left_eV_per_angstrom": 0.104, "dopants": {"C": {"effective_coordination_number": 2.72, "oxygen_bond_angstrom": 1.259, "share_of_its_oxygens_on_Si": 0.24, "share_of_its_oxygens_on_Hf": 0.35}, "Dy": {"effective_coordination_number": 5.64, "oxygen_bond_angstrom": 2.279, "share_of_its_oxygens_on_Si": 0.42, "share_of_its_oxygens_on_Hf": 0.42}}, "Si_O_Si_bridges": 43, "oxygens_on_one_Si": 10, "O_O_bonds": 0}, "structure_from_the_learned_potentials": {"cell_angstrom": [10.5, 10.5, 30.0], "elements": "O O O O O O O O O O Si O O Si O Si O Si Si Si O O Si O Si Si O O O O O O O O O Si Si Si Si O O O O Si Si Si Si O O O O O O Si O Si Si Si O Si Si O O O Si O O O O O O O Hf O O Hf O O O Hf Hf O Hf O Hf Hf Hf Hf O Hf O O Hf O O O Hf Hf Hf O O O O O O O O O O O O Hf Hf O Hf Hf O O O Hf O O Hf O O O O O Hf O O O O O O Hf O O Hf O O O O Hf O O Dy C C O O O Dy O C C O O O O O O O O C C O", "tags": "00000010100110011001011100111000000101111111001101010010101110101011111111121122221111221121212211222221111222121122121111112121212212212211222211111111111111111111111", "positions_angstrom": [[5.554, 1.892, 6.233], [6.562, 4.452, 5.725], [10.26, 9.547, 7.67], [0.335, 1.472, 8.789], [4.855, 10.169, 7.597], [3.696, 0.195, 5.257], [10.035, 3.674, 9.59], [0.95, 10.071, 5.343], [1.629, 9.009, 12.61], [6.982, 8.707, 7.698], [5.445, 3.518, 6.527], [2.876, 7.926, 14.658], [3.703, 10.241, 11.006], [2.313, 3.588, 6.161], [0.058, 5.784, 7.936], [4.758, 6.651, 9.874], [2.88, 1.805, 9.68], [0.138, 5.9, 6.321], [1.889, 1.726, 8.393], [6.914, 9.252, 13.275], [4.656, 7.613, 8.502], [5.109, 5.945, 14.482], [1.743, 7.721, 13.568], [7.54, 3.622, 9.878], [2.177, 0.62, 5.717], [10.296, 10.442, 8.999], [7.837, 10.13, 17.129], [1.674, 1.048, 11.864], [8.848, 2.022, 11.491], [8.821, 9.131, 5.64], [3.919, 3.954, 6.069], [5.776, 3.847, 8.117], [0.394, 7.495, 5.971], [2.238, 0.575, 7.325], [6.264, 9.827, 5.457], [4.899, 9.21, 11.269], [7.304, 8.705, 6.085], [3.128, 1.231, 11.182], [10.5, 5.205, 9.4], [9.038, 4.594, 11.846], [8.87, 0.04, 9.801], [7.559, 7.802, 13.292], [4.533, 7.647, 11.123], [3.947, 3.426, 13.066], [7.601, 5.665, 6.167], [6.919, 4.729, 8.921], [8.729, 0.394, 11.403], [5.36, 9.322, 12.797], [7.612, 5.646, 7.789], [9.642, 6.671, 12.263], [9.173, 5.46, 5.72], [9.946, 10.279, 12.245], [2.057, 3.175, 7.708], [10.387, 9.056, 6.128], [0.83, 9.75, 10.089], [5.102, 0.3, 6.113], [7.192, 8.959, 16.179], [5.566, 8.991, 8.463], [1.195, 5.372, 10.411], [0.941, 10.103, 11.697], [8.884, 3.372, 10.688], [7.103, 7.134, 5.63], [6.989, 9.804, 14.796], [1.957, 2.213, 5.294], [2.464, 5.472, 11.395], [1.336, 4.87, 5.811], [5.896, 9.457, 9.981], [8.527, 7.878, 16.1], [4.109, 2.085, 12.168], [2.72, 4.165, 12.324], [3.608, 5.575, 10.24], [7.459, 10.368, 12.188], [2.998, 0.191, 20.623], [1.672, 7.652, 17.341], [8.304, 7.145, 21.077], [1.341, 7.291, 23.211], [6.157, 5.834, 9.857], [10.332, 1.504, 18.82], [8.341, 5.925, 24.687], [10.091, 4.626, 24.316], [4.843, 2.042, 23.214], [4.843, 5.922, 24.683], [10.014, 5.673, 20.642], [0.697, 4.234, 20.159], [0.128, 8.33, 16.346], [8.349, 8.252, 19.284], [6.589, 9.874, 24.313], [6.594, 4.629, 24.314], [3.961, 6.312, 18.627], [6.68, 0.476, 20.572], [6.59, 8.402, 22.921], [3.764, 3.113, 14.682], [1.34, 2.04, 23.215], [3.033, 1.474, 18.986], [1.34, 8.731, 24.736], [8.339, 0.672, 24.69], [5.025, 8.238, 19.555], [10.025, 0.669, 20.691], [10.089, 9.876, 24.314], [3.092, 3.151, 22.93], [10.091, 3.152, 22.928], [8.338, 8.731, 24.733], [4.844, 3.482, 24.74], [4.854, 9.863, 20.875], [1.153, 7.047, 20.988], [5.081, 7.056, 21.089], [4.828, 1.924, 20.952], [4.838, 0.672, 24.686], [10.091, 8.401, 22.924], [3.091, 8.403, 22.924], [1.108, 9.799, 20.539], [8.34, 7.29, 23.209], [1.375, 2.854, 19.084], [8.307, 4.6, 20.454], [4.84, 7.29, 23.209], [3.092, 4.626, 24.316], [1.377, 1.786, 21.002], [1.342, 5.921, 24.684], [6.768, 6.924, 19.024], [6.758, 5.734, 20.625], [5.215, 4.616, 19.459], [6.608, 9.396, 19.248], [1.214, 8.147, 19.33], [9.434, 2.541, 16.339], [8.342, 3.483, 24.74], [8.323, 1.726, 21.12], [10.088, 5.873, 22.728], [6.437, 1.589, 18.906], [8.341, 2.039, 23.216], [10.063, 9.249, 18.276], [1.34, 3.48, 24.743], [3.084, 0.624, 22.729], [0.19, 10.229, 15.921], [3.091, 5.875, 22.73], [10.087, 0.624, 22.731], [4.784, 2.519, 19.014], [4.841, 8.73, 24.737], [6.588, 0.624, 22.73], [9.511, 0.656, 17.157], [8.593, 9.773, 20.579], [1.338, 0.671, 24.688], [6.593, 5.874, 22.726], [6.594, 3.153, 22.927], [3.09, 9.877, 24.314], [4.414, 2.88, 16.806], [9.27, 6.084, 10.155], [8.752, 6.388, 14.365], [4.064, 5.12, 19.005], [10.133, 3.645, 16.465], [7.083, 4.966, 14.154], [3.596, 9.958, 16.585], [5.847, 8.193, 16.642], [3.969, 7.052, 16.171], [0.356, 7.466, 14.475], [3.889, 3.641, 15.933], [9.322, 5.834, 11.454], [9.934, 6.885, 19.016], [3.128, 8.932, 19.317], [9.825, 4.69, 15.85], [0.676, 3.584, 17.258], [3.468, 4.792, 16.158], [5.348, 4.284, 12.979], [3.056, 0.467, 14.571], [3.152, 4.234, 18.939], [3.33, 10.461, 15.562], [5.859, 5.119, 13.932], [2.104, 6.561, 12.5]]}, "structure_after_r2SCAN": {"cell_angstrom": [10.5, 10.5, 30.0], "elements": "O O O O O O O O O O Si O O Si O Si O Si Si Si O O Si O Si Si O O O O O O O O O Si Si Si Si O O O O Si Si Si Si O O O O O O Si O Si Si Si O Si Si O O O Si O O O O O O O Hf O O Hf O O O Hf Hf O Hf O Hf Hf Hf Hf O Hf O O Hf O O O Hf Hf Hf O O O O O O O O O O O O Hf Hf O Hf Hf O O O Hf O O Hf O O O O O Hf O O O O O O Hf O O Hf O O O O Hf O O Dy C C O O O Dy O C C O O O O O O O O C C O", "tags": "00000010100110011001011100111000000101111111001101010010101110101011111111121122221111221121212211222221111222121122121111112121212212212211222211111111111111111111111", "positions_angstrom": [[5.554, 1.892, 6.233], [6.562, 4.452, 5.725], [10.26, 9.547, 7.67], [0.335, 1.472, 8.789], [4.855, 10.169, 7.597], [3.696, 0.195, 5.257], [10.118, 3.721, 9.643], [0.95, 10.071, 5.343], [1.624, 8.97, 12.463], [6.982, 8.707, 7.698], [5.445, 3.518, 6.527], [3.038, 8.133, 14.466], [3.747, 10.262, 11.003], [2.313, 3.588, 6.161], [0.058, 5.784, 7.936], [4.782, 6.658, 9.867], [2.917, 1.801, 9.642], [0.138, 5.9, 6.321], [1.889, 1.726, 8.393], [6.973, 9.351, 13.227], [4.656, 7.613, 8.502], [5.309, 6.332, 14.186], [1.855, 7.761, 13.488], [7.601, 3.633, 9.842], [2.177, 0.62, 5.717], [10.296, 10.442, 8.999], [8.295, 10.489, 16.814], [1.722, 1.071, 11.811], [8.901, 2.074, 11.491], [8.821, 9.131, 5.64], [3.919, 3.954, 6.069], [5.776, 3.847, 8.117], [0.394, 7.495, 5.971], [2.238, 0.575, 7.325], [6.264, 9.827, 5.457], [4.928, 9.215, 11.265], [7.304, 8.705, 6.085], [3.189, 1.262, 11.152], [10.517, 5.265, 9.415], [9.047, 4.648, 11.845], [8.872, 0.072, 9.786], [7.674, 7.936, 13.26], [4.561, 7.653, 11.116], [4.041, 3.532, 12.921], [7.601, 5.665, 6.167], [6.919, 4.729, 8.921], [8.76, 0.456, 11.378], [5.411, 9.342, 12.781], [7.612, 5.646, 7.789], [9.665, 6.728, 12.247], [9.173, 5.46, 5.72], [9.976, 10.339, 12.216], [2.057, 3.175, 7.708], [10.387, 9.056, 6.128], [0.843, 9.76, 10.055], [5.102, 0.3, 6.113], [7.445, 9.263, 16.122], [5.566, 8.991, 8.463], [1.209, 5.536, 10.397], [0.964, 10.14, 11.651], [8.928, 3.423, 10.696], [7.103, 7.134, 5.63], [7.058, 9.968, 14.712], [1.957, 2.213, 5.294], [2.504, 5.496, 11.344], [1.336, 4.87, 5.811], [5.918, 9.453, 9.971], [8.69, 8.093, 16.055], [4.214, 2.157, 12.062], [2.727, 4.132, 12.187], [3.63, 5.58, 10.174], [7.459, 10.464, 12.121], [3.544, 0.59, 20.276], [2.164, 7.911, 17.08], [8.864, 7.533, 20.721], [1.877, 7.713, 22.841], [6.18, 5.838, 9.862], [10.887, 1.814, 18.411], [8.877, 6.347, 24.317], [10.627, 5.048, 23.946], [5.379, 2.464, 22.844], [5.379, 6.344, 24.313], [10.518, 6.046, 20.252], [1.178, 4.614, 19.724], [0.42, 8.344, 16.291], [8.872, 8.631, 19.005], [7.125, 10.297, 23.943], [7.13, 5.051, 23.944], [4.458, 6.654, 18.312], [7.23, 0.869, 20.223], [7.126, 8.824, 22.551], [3.899, 3.262, 14.542], [1.876, 2.462, 22.846], [3.572, 1.84, 18.623], [1.876, 9.153, 24.366], [8.875, 1.095, 24.321], [5.576, 8.63, 19.101], [10.55, 1.083, 20.33], [10.625, 10.298, 23.944], [3.628, 3.574, 22.56], [10.627, 3.574, 22.558], [8.874, 9.154, 24.363], [5.38, 3.904, 24.371], [5.386, 10.278, 20.445], [1.654, 7.424, 20.624], [5.626, 7.482, 20.69], [5.349, 2.336, 20.615], [5.374, 1.095, 24.316], [10.627, 8.824, 22.554], [3.627, 8.825, 22.554], [1.656, 10.206, 20.241], [8.876, 7.712, 22.839], [1.886, 3.199, 18.708], [8.823, 5.007, 20.075], [5.376, 7.712, 22.84], [3.628, 5.048, 23.946], [1.898, 2.211, 20.618], [1.878, 6.343, 24.314], [7.336, 7.283, 18.675], [7.258, 6.125, 20.276], [5.727, 4.987, 19.156], [7.185, 9.773, 18.93], [1.775, 8.568, 19.059], [10.034, 2.705, 15.914], [8.878, 3.905, 24.371], [8.866, 2.148, 20.74], [10.624, 6.295, 22.359], [6.955, 1.955, 18.549], [8.877, 2.462, 22.846], [10.574, 9.622, 18.029], [1.876, 3.902, 24.374], [3.619, 1.046, 22.36], [0.539, 10.176, 15.588], [3.627, 6.297, 22.36], [10.623, 1.046, 22.361], [5.315, 2.892, 18.694], [5.376, 9.152, 24.367], [7.124, 1.046, 22.36], [10.054, 0.845, 16.784], [9.129, 10.184, 20.267], [1.874, 1.094, 24.318], [7.129, 6.296, 22.356], [7.13, 3.575, 22.557], [3.625, 10.3, 23.944], [4.903, 3.27, 16.527], [9.263, 6.117, 10.148], [8.837, 6.523, 14.376], [4.567, 5.469, 18.708], [10.562, 3.878, 16.14], [7.148, 5.093, 13.961], [3.866, 10.243, 16.164], [6.063, 8.615, 16.732], [4.198, 7.372, 15.994], [0.522, 7.446, 14.432], [4.216, 3.928, 15.694], [9.326, 5.882, 11.453], [10.458, 7.25, 18.543], [3.646, 9.314, 18.952], [10.046, 4.917, 15.643], [1.133, 3.928, 16.873], [3.791, 5.086, 15.864], [5.332, 4.539, 12.799], [3.076, 0.598, 14.158], [3.66, 4.582, 18.641], [3.467, 10.654, 15.149], [5.948, 5.378, 13.713], [2.248, 6.541, 12.509]]}, "notes_on_the_results": {"known_limit": "Where our DFT code holds a lanthanide's 4f shell in the core, it uses pslibrary's PAW files with an added f projector. That projector was set by agreement with VASP, so a repeat in VASP isn't wholly independent. "}, "run_times": ["melt and quench of 2 cells with the learned potential PET-MAD, 64 runs (167 atoms): 2,157 to 5,094 s each on 4 vCPUs (AMD EPYC, Intel Xeon).", "r²SCAN relaxation in our DFT code, 122 runs (167 atoms): 182 to 1,385 s each on 16 vCPUs (AMD EPYC, Intel Xeon).", "HSE06 single point in our DFT code, 4 runs (167 atoms): 470 to 719 s each on 16 vCPUs (AMD EPYC).", "r²SCAN relaxation in our DFT code (167 atoms): 643 s on 16 vCPUs (AMD EPYC)."]}